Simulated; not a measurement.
{"formula": "Pd4BiAs2", "space_group": "P4_2/mnm", "property": "electric field gradients and quadrupole couplings", "method": {"name": "r²SCAN", "program": "dft", "known_error": "In our tests on 74 crystals, 83 quadrupole couplings of various elements lay typically 10% from the measured ones, and within 25% four times in five, though small ones can be far off."}, "notes": ["The gradients are for atoms at rest. Vzz is the tensor's principal value of largest size. A coupling is the size of eQVzz/h, for the isotope's tabulated quadrupole moment Q (Stone, IAEA, INDC(NDS)-0833, 2021, and for Bi arXiv:2503.19488). The gradients are calculated with harder PAW data than usual, which can change the gradients at elements other than Bi by about a tenth.", "Spin–orbit coupling is left out, which can move the gradients at and beside Bi. In our tests it moved some heavy elements' by next to nothing, and Bi's in Bi₂Se₃ by over half."], "caution": "Some of these results are doubtful; see the notes after them.", "values": {"sites": {"Pd": {"Vzz_1e21_V_per_m2": null}, "Bi": {"Vzz_1e21_V_per_m2": -10.1, "asymmetry": 0.21, "Vzz_axis": "at right angles to c", "isotope": "209Bi", "quadrupole_coupling_size_MHz": 103, "highest_NQR_line_MHz": 17.2}, "As": {"Vzz_1e21_V_per_m2": -10.9, "asymmetry": 0.23, "isotope": "75As", "quadrupole_coupling_size_MHz": 81.9, "highest_NQR_line_MHz": 41.3}}}, "structure": {"cell": {"a": 8.486, "c": 3.465}, "sites": [["Pd", "8i", 0.1969, 0.5514, 0], ["Bi", "2a", 0, 0, 0], ["As", "4f", 0.2644, 0.2644, 0]], "relaxed_in": "r²SCAN", "starting_structure": "a calculated one from the Alexandria database"}, "ground_state": {"method": "r²SCAN", "program": "dft", "energy_above_hull_meV_per_atom": 101, "magnetic_order": "none"}, "notes_on_the_results": {"notes": ["In 10²¹ V/m², Vzz comes out as +2.08 (asymmetry 0.83) at Pd. That isn't given as a value, since it's what is left of large parts that cancel, on which our codes have disagreed.", "At Bi, a coarser mesh of k-points changes the gradient by 7%.", "By Löwdin's projections, Bi's p orbital along the axis of Vzz holds 0.93 electrons, and the two across it 0.92 each on average. These counts move charge from anions to cations, so they compare only between sites with like neighbours, and to about 0.03 electron. In our tests an imbalance of under 0.2 electron followed the gradient poorly.", "At As, a coarser mesh of k-points may change the gradient by up to a quarter, or by 0.04 × 10²¹ V/m² where it is small.", "Where the asymmetry is near 1, Vzz's sign and axis say little."]}, "run_times": {"this_property": ["r²SCAN single point with electric field gradients (14 atoms, 792 k-points, 800 eV cutoff): 39 s on 16 vCPUs (Intel Xeon).", "r²SCAN single point with electric field gradients (14 atoms, 350 k-points, 800 eV cutoff): 1.7 min on 4 vCPUs (Intel Xeon).", "r²SCAN single point (14 atoms, 350 k-points): 77 s on 4 vCPUs (Intel Xeon).", "Together these used 22 vCPU-minutes."]}}